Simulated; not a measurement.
{"what": "The least recoil energy that knocks HfBr off a surface, as in sputtering and in the ion step of plasma atomic layer etching", "surface": "bare amorphous HfO₂, then modified (O replaced by 2 Br: 3 in the cell, or 2.5 per nm²)", "kick": "It's given to the group HfBr, led by its Hf, with ligands that it shared with its neighbours, along the outward normal. All its atoms get the same velocity, whereas a real collision usually hits one. Of a recoil of the Hf alone, only 69% would be the motion of the group as a whole, so its threshold could be quite different.", "series": "Other records change the material, its ending, the modifier, its coverage, the kicked atoms or the angle.", "method": "Born–Oppenheimer molecular dynamics in plane-wave PAW DFT, with r²SCAN in VASP, a cutoff of 400 eV and no dipole correction. It has Γ alone, Gaussian smearing of 0.08 eV, whose free energy it follows, and the PAW files Br, H, Hf_pv and O.", "search": "The kicked atoms are given one common velocity, and the rest start still, at 0 K. Velocity Verlet moves them on VASP's forces, with no thermostat and a time step that keeps each move under about 0.1 Å. As bonds stretch, the electrons are solved again from spin-polarised starts, and a lower state is taken. A trial near the threshold then goes back to about where that state became the lower. The energy that it still gains is added to the outward motion of the kicked atoms and their ligands. A trial ends once the leading atom has turned back, or has come clear, with whatever it carries, by 2.5 Å more than the covalent radii's sum and at least 4 Å, or by 0.8 Å less once it's over the whole slab and pulled by under 0.2 eV/Å. One that does neither in 1.6 ps or 700 steps, or that nears the slab's next image, counts as not leaving. One that is clear counts as leaving if it has energy to spare. That is its kinetic energy along the normal, less the binding that remains and the numerical drift of the total energy, of which a hot molecule, or one with atoms that weren't kicked, is charged only its rise's share. The binding comes from the slab and the fragment calculated apart, each neutral and as it stands. Kicks are tried until one that takes it off and one that doesn't lie within 6%. That assumes that a stronger kick never does less, which can fail where the atom runs into others or can take them with it. Where that seemed likely, a weaker kick was tried too.", "limits": "This is one site and one direction, and counts only the first flight. What leaves is taken to be neutral, and the electrons stay in their lowest state that was found. Their total spin is free to change, which a real flight may be too quick for, and would then cost more. There are no vibrations, which would spread the threshold, and no spin–orbit coupling, which would lower it for a heavy open-shell atom. It isn't the ion energy at which sputtering begins, since an ion passes on only part of its energy, and that has to be turned outwards.", "check_against_measurements": "Three thresholds in r²SCAN were checked against electron-beam damage. A threshold's largest part is the energy to free an atom, which was checked by 24 elements' cohesive energies, without zero-point or spin–orbit terms. In r²SCAN those are a mean of 0.36 eV (6%) off, and the differences between elements 0.51 eV (25%), of which 94% have the right sign. The three thresholds meet the marks that were set beforehand, and those differences miss theirs, of 20%. Neither check has a surface of this sort, so it's unchecked.", "slab": "Hf₂₈Br₆H₆O₅₆, over 119 Å². The slab was cut from a glass that the learned potential PET-MAD-S 1.6 quenched from the melt, and that r²SCAN+rVV10 relaxed to zero stress. Its lower part is held, and carries three split water molecules. That potential placed the water, and annealed the slab, and r²SCAN+rVV10 then chose among several forms. Of the surface before its modification: This is one patch of 1.2 nm² of one glass, whose sites differ from each other and from other patches'. The modified layer is the lowest, in r²SCAN+rVV10 in our DFT code, of those that learned potentials proposed after 5,851 trial structures. A plasma leaves a layer that is less ordered, and often thicker. Its lattice is r²SCAN+rVV10's, from our DFT code. Its free atoms were relaxed in r²SCAN in VASP, to a largest force of 0.03 eV/Å.", "threshold_in_r²SCAN": {"eV": 19.9, "between_eV": [19.54, 20.29], "found": "as the middle of those two kicks, to within 1.9%", "the_Hf_leaves_just_above_it_as": "HfBr₄"}, "the_kicked_atoms": {"about": "In r²SCAN, before the kick. Bonds are judged by distance, up to 1.25 times the covalent radii's sum, but none is counted between a compound's cations, and only one for an H on a non-metal. Bader's charges scatter by about 0.1 e between like atoms.", "kicked_mass_Da": 258.4, "depth_of_the_Hf_under_the_highest_atom_Å": 1.62, "bonds_to_the_rest_Å": {"Hf–O": [1.97, 1.98, 2.02], "Hf–Br": [2.79, 2.95, 3.08], "Br–Hf": [2.79]}, "bonds_within_the_group_Å": {"Hf–Br": [2.72]}, "in_the_way": "Going straight, a kicked Hf would pass 2.30 Å from Br 95. They're 2.79 Å apart at rest, and their covalent radii sum to 2.95. That atom is carried off too.", "Bader_charges_e": {"the_kicked_Hf": 2.45, "the_whole_group": 1.83, "mean_of_the_atoms_that_hold_it": {"Br": -0.63, "Hf": 2.6, "O": -1.3}}, "the_slab's_gap_on_these_k_points_eV": 3.63}, "frozen_removal_energy": {"about": "The energy to take the kicked atoms far away with every atom frozen, theirs and the slab's, as single points on the r²SCAN structure. The slab and the free atoms are each neutral, and each the lowest that a few starting spins led to. The other methods start from r²SCAN's electronic states, and only rVV10 has long-range dispersion. Nothing relaxes, so it's more than a desorption energy.", "eV": {"r²SCAN": 18.46, "r²SCAN+rVV10": 18.95, "PBEsol": 18.32, "RPBE": 15.83, "HSE06": 18.5}, "the_methods": "agree that it costs energy", "spread_eV": 3.13, "spread_%_of_r²SCAN's": 16.9, "moments_in_r²SCAN_μB": {"free HfBr": 1, "the slab that is left": 3.0}}, "trials_in_r²SCAN": [{"kick_eV": 16.98, "outcome": "the Hf turned back", "after_fs": 355, "steps_calculated": 130, "highest_rise_of_the_group's_centre_Å": 4.11, "drift_of_the_total_energy_%_of_the_kick": 3.9}, {"kick_eV": 18.12, "outcome": "the Hf turned back", "after_fs": 834, "steps_calculated": 317, "highest_rise_of_the_group's_centre_Å": 5.25, "drift_of_the_total_energy_%_of_the_kick": 8.3}, {"kick_eV": 19.54, "outcome": "the Hf turned back", "after_fs": 412, "steps_calculated": 144, "highest_rise_of_the_group's_centre_Å": 4.4, "drift_of_the_total_energy_%_of_the_kick": 2.7}, {"kick_eV": 20.29, "outcome": "HfBr₄ leaves", "after_fs": 289, "steps_calculated": 104, "highest_rise_of_the_group's_centre_Å": 5.37, "kinetic_energy_along_the_normal_eV": 2.95, "binding_that_remains_eV": 0.1, "spare_eV": 2.59, "drift_of_the_total_energy_%_of_the_kick": 2.1}, {"kick_eV": 21.07, "outcome": "HfBr₄ leaves", "after_fs": 246, "steps_calculated": 91, "highest_rise_of_the_group's_centre_Å": 5.33, "kinetic_energy_along_the_normal_eV": 4.36, "binding_that_remains_eV": 0.1, "spare_eV": 3.98, "drift_of_the_total_energy_%_of_the_kick": 2.0}, {"kick_eV": 26.15, "outcome": "HfBr₄ leaves", "after_fs": 184, "steps_calculated": 78, "highest_rise_of_the_group's_centre_Å": 5.4, "kinetic_energy_along_the_normal_eV": 10.02, "binding_that_remains_eV": 0.1, "spare_eV": 9.66, "drift_of_the_total_energy_%_of_the_kick": 1.3}], "the_slowest_flight_that_left": {"about": "In r²SCAN, after the kick of 20.29 eV. The rise, the kinetic energy and the pull are along the normal, for the centre of mass of the kicked atoms with any ligands that hung on them, less any that have broken away. Their moment is that within the PAW spheres, which hold only part of it.", "columns": ["fs", "rise_Å", "kinetic_energy_eV", "the_cell's_potential_energy_eV", "pull_back_eV_per_Å", "moment_μB"], "rows": [[14.57, 0.55, 18.0, 2.05, 6.43, 0.0], [29.11, 1.06, 14.51, 4.75, 6.89, 0.0], [44.16, 1.53, 11.63, 6.79, 5.17, 0.0], [62.25, 2.04, 9.5, 7.68, 3.64, 0.0], [80.79, 2.51, 7.73, 8.74, 4.05, 0.0], [104.98, 3.04, 5.37, 9.47, 4.6, 0.0], [132.77, 3.53, 3.31, 10.01, 3.47, 0.0], [168.73, 4.03, 2.15, 11.95, 0.73, 0.0], [207.73, 4.52, 2.07, 12.37, 0.82, 0.0], [249.72, 5.0, 1.4, 14.06, 1.26, 0.0]], "hardest_pull_eV_per_Å": 7.06, "at_a_rise_of_Å": 0.9, "as_HfBr₄_comes_clear": {"angle_from_the_normal_deg": 13, "kinetic_energy_of_its_sideways_motion_eV": 0.15, "kinetic_energy_of_its_rotation_and_vibration_eV": 3.26, "kinetic_energy_of_the_slab_eV": 2.05, "largest_move_of_an_atom_of_the_slab_Å": 2.48}}, "tests_of_the_method": {"The frozen removal energy in r²SCAN on a shifted 2×2 mesh": {"eV": 18.55, "difference_eV": 0.09, "difference_%": 0.5}}, "structure": {"about": "In Å, with atoms counted from 0.", "cell": [[11.045, 0.0, 0.0], [-0.301, 10.819, 0.0], [0.0, 0.0, 25.7]], "symbols": ["O", "O", "O", "Hf", "Hf", "O", "O", "O", "Hf", "O", "Hf", "Hf", "O", "O", "O", "O", "O", "Hf", "O", "Hf", "Hf", "O", "O", "O", "O", "O", "O", "Hf", "O", "O", "Hf", "O", "Hf", "Hf", "O", "Hf", "O", "O", "O", "Hf", "O", "H", "H", "O", "H", "H", "O", "H", "H", "O", "Hf", "O", "O", "O", "O", "O", "Hf", "Hf", "O", "O", "Hf", "O", "O", "Hf", "O", "O", "O", "O", "Hf", "O", "Hf", "O", "Hf", "O", "O", "O", "O", "Hf", "O", "Hf", "Hf", "Hf", "O", "O", "O", "Hf", "O", "O", "O", "Hf", "Br", "Br", "Br", "Br", "Br", "Br"], "positions": [[4.261, 1.958, 4.916], [9.528, 8.735, 4.066], [10.165, 4.413, 4.75], [1.026, 4.792, 4.981], [-0.088, 9.996, 4.558], [4.146, 7.474, 2.655], [6.901, 8.256, 4.61], [1.971, 3.436, 3.627], [3.057, 7.979, 4.209], [5.046, 4.194, 6.951], [2.333, 1.742, 4.914], [5.618, 2.347, 6.356], [9.872, 0.572, 5.287], [7.57, 2.533, 5.751], [1.544, 9.102, 3.87], [0.983, 5.385, 6.872], [2.018, 6.307, 4.3], [8.725, 8.243, 5.782], [9.403, 6.454, 6.39], [8.717, 4.309, 6.109], [5.617, 9.168, 6.042], [10.53, 9.066, 6.431], [4.279, 2.08, 8.061], [5.564, 0.263, 6.567], [1.72, 0.124, 5.932], [3.958, 7.954, 6.117], [6.887, 7.56, 6.973], [8.797, 1.012, 6.78], [7.66, 9.826, 6.836], [9.74, 2.813, 7.216], [-0.152, 6.857, 7.828], [7.726, 4.499, 7.956], [0.732, 10.249, 7.7], [0.517, 3.438, 7.92], [1.548, 3.061, 6.13], [6.206, 5.764, 7.69], [1.466, 8.172, 7.661], [6.846, 1.814, 8.203], [5.192, 9.052, 8.168], [3.387, 7.977, 8.179], [6.962, 5.309, 5.578], [6.879, 6.044, 4.958], [6.892, 8.544, 3.691], [1.034, 0.885, 3.479], [0.503, 1.544, 3.021], [2.618, 3.776, 3.006], [4.565, 9.685, 4.312], [4.377, 10.627, 4.22], [3.936, 6.808, 2.0], [4.212, 6.124, 8.305], [4.047, 4.003, 8.839], [9.399, 8.074, 8.789], [9.923, 0.153, 8.26], [10.326, 5.059, 8.647], [5.748, 4.289, 9.899], [2.814, 10.194, 8.559], [5.137, 0.3, 8.652], [7.388, 8.706, 8.717], [0.96, 1.437, 8.3], [3.91, 2.941, 11.016], [7.428, 3.122, 9.615], [-0.026, 3.11, 10.02], [0.434, 6.878, 9.897], [4.703, 4.862, 12.04], [6.771, 6.863, 9.37], [0.436, 9.876, 9.69], [4.376, 0.198, 10.613], [6.661, 10.413, 9.526], [10.748, 1.045, 9.95], [8.323, 4.707, 10.701], [10.33, 5.047, 10.647], [8.815, 1.725, 10.205], [2.212, 10.05, 10.709], [2.131, 3.819, 9.194], [6.489, 1.75, 11.016], [7.939, 8.663, 10.847], [3.029, 8.162, 10.202], [10.184, 8.55, 10.732], [6.107, 6.163, 12.262], [7.588, 6.586, 11.143], [7.639, 10.957, 11.13], [4.833, 1.48, 12.054], [1.601, 1.145, 10.983], [9.608, 10.475, 11.28], [1.043, 5.045, 11.638], [1.776, 3.151, 11.174], [9.577, 6.771, 11.616], [3.44, 5.503, 10.76], [0.981, 8.602, 11.791], [1.961, 6.847, 11.317], [2.889, 3.233, 13.67], [3.337, 6.699, 13.62], [6.761, -0.308, 13.394], [3.261, -0.313, 13.353], [10.456, 2.869, 12.852], [6.258, 3.283, 13.639]], "held_atoms": [0, 1, 2, 3, 4, 5, 6, 7, 8, 9, 10, 11, 12, 13, 14, 15, 16, 17, 18, 19, 20, 21, 22, 23, 24, 25, 26, 27, 28, 29, 30, 31, 32, 33, 34, 35, 36, 37, 38, 39, 40, 41, 42, 43, 44, 45, 46, 47, 48], "kicked_atoms": [81, 93], "direction_of_the_kick": [0, 0, 1], "moves_of_over_0.2_Å_by_the_end_of_the_trial_at_20.29_eV": {"Hf 50": [-0.09, 0.0, -0.21], "O 52": [0.19, 0.05, -0.15], "O 54": [-0.11, -0.26, -0.17], "O 55": [0.41, 0.74, 1.37], "Hf 56": [-0.02, 0.05, 0.3], "O 58": [0.14, -0.03, 0.15], "O 59": [-0.29, 0.06, 0.99], "Hf 63": [0.02, -0.23, -0.35], "O 66": [-0.83, -0.89, 2.16], "O 67": [-0.25, 0.02, 0.47], "O 71": [0.04, -0.13, -0.27], "Hf 72": [-0.1, 0.11, 0.68], "O 73": [0.02, -0.18, 0.1], "O 74": [0.24, 0.34, 0.25], "O 75": [0.02, -0.2, -0.02], "O 78": [0.14, -0.46, 0.19], "Hf 79": [0.02, -0.13, 0.16], "Hf 80": [-0.09, 0.42, 0.13], "Hf 81": [-0.26, -0.69, 5.13], "O 82": [-0.27, -0.02, 0.39], "Hf 85": [-0.03, -0.11, 0.19], "O 87": [0.08, 0.01, -0.23], "O 88": [-0.17, -0.17, 0.17], "Br 90": [-0.69, -2.03, 2.63], "Br 91": [0.09, -0.68, -0.07], "Br 92": [-1.17, -0.69, 2.31], "Br 93": [2.23, 1.85, 5.92], "Br 94": [0.02, 0.39, 0.1], "Br 95": [-0.17, -0.53, 2.91]}}, "run_times": ["r²SCAN relaxation in VASP (96 atoms): 803 s on 16 vCPUs (AMD EPYC).", "single point in VASP (r²SCAN), 7 runs (91 to 96 atoms): 146 to 1,964 s each on 16 vCPUs (AMD EPYC).", "single points of a free atom or molecule in VASP, in several spin states (r²SCAN), 4 runs (2 to 5 atoms): 115 to 335 s each on 16 vCPUs (AMD EPYC).", "a leg of a r²SCAN trajectory in VASP, 20 runs (96 atoms): 378 to 4,789 s each on 16 vCPUs (AMD EPYC, Intel Xeon).", "single points in VASP (r²SCAN, r²SCAN+rVV10, PBEsol, RPBE), 2 runs (94 to 96 atoms): 312 to 839 s each on 16 vCPUs (AMD EPYC, Intel Xeon).", "single points of a free atom or molecule in VASP, in several spin states (r²SCAN, r²SCAN+rVV10, PBEsol, RPBE) (2 atoms): 194 s on 16 vCPUs (AMD EPYC).", "r²SCAN single point in VASP, with Bader's charges by critic2 (96 atoms): 262 s on 16 vCPUs (AMD EPYC).", "single points in VASP (r²SCAN, HSE06), 2 runs (94 to 96 atoms): 885 to 4,091 s each on 16 vCPUs (AMD EPYC, Intel Xeon).", "single points of a free atom or molecule in VASP, in several spin states (r²SCAN, HSE06) (2 atoms): 239 s on 16 vCPUs (AMD EPYC)."]}